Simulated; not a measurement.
{"formula": "SiC", "space_group": "R3m", "property": "orbital make-up of the electronic states", "method": {"name": "r²SCAN, with Löwdin's projections of the states", "program": "our DFT code", "known_error": "In our tests on 61 crystals, our DFT code and VASP agreed within 0.05 eV on a centre and 1 point on a share nine times in ten, but another choice of orbitals often changes a share by 10 to 60% of itself, and typically moves a centre by 0.1 eV, or by 0.3 for an early metal's d and 0.7 for a metal's p."}, "notes": ["Our DFT code projects the states on free atoms' orbitals, made orthogonal by Löwdin's method, and our own script averages over energy, so counts and shares are approximate.", "A shell's centre is the mean energy of the middle 80% of its filled states, over all its element's atoms, and its marks are the means around their 10% and 90% points. Its count includes its share of the bonds, so a formally empty shell has one too.", "Energies are from the valence-band top, and states are counted down to −17 eV. A shell may have gaps between its marks, so its centre is a mean and needn't be a level. Weight in a distant band can pull a mark far out, and the centre too.", "The shares of the highest filled and the lowest empty state are means over any states that are degenerate with them. Those within 0.3 eV can differ, since a flatter band nearby can outweigh that state.", "The remaining notes are on the crystal's structure and ground state.", "The gap in r²SCAN is typically 20 to 30% too narrow, by our tests."], "caution": "Some of these results are doubtful; see the notes after them.", "structure": {"cell": {"a": 3.079, "c": 143.503}, "sites": [["Si", "3a", 0, 0, 0], ["Si", "3a", 0, 0, 0.0351], ["Si", "3a", 0, 0, 0.0877], ["Si", "3a", 0, 0, 0.1404], ["Si", "3a", 0, 0, 0.193], ["Si", "3a", 0, 0, 0.2456], ["Si", "3a", 0, 0, 0.2983], ["Si", "3a", 0, 0, 0.3509], ["Si", "3a", 0, 0, 0.4035], ["Si", "3a", 0, 0, 0.4386], ["Si", "3a", 0, 0, 0.5088], ["Si", "3a", 0, 0, 0.5439], ["Si", "3a", 0, 0, 0.614], ["Si", "3a", 0, 0, 0.6491], ["Si", "3a", 0, 0, 0.7193], ["Si", "3a", 0, 0, 0.7895], ["Si", "3a", 0, 0, 0.8246], ["Si", "3a", 0, 0, 0.8947], ["Si", "3a", 0, 0, 0.9298], ["C", "3a", 0, 0, 0.0132], ["C", "3a", 0, 0, 0.0483], ["C", "3a", 0, 0, 0.1009], ["C", "3a", 0, 0, 0.1535], ["C", "3a", 0, 0, 0.2062], ["C", "3a", 0, 0, 0.2588], ["C", "3a", 0, 0, 0.3115], ["C", "3a", 0, 0, 0.3641], ["C", "3a", 0, 0, 0.4167], ["C", "3a", 0, 0, 0.4518], ["C", "3a", 0, 0, 0.5219], ["C", "3a", 0, 0, 0.557], ["C", "3a", 0, 0, 0.6272], ["C", "3a", 0, 0, 0.6623], ["C", "3a", 0, 0, 0.7325], ["C", "3a", 0, 0, 0.8026], ["C", "3a", 0, 0, 0.8377], ["C", "3a", 0, 0, 0.9079], ["C", "3a", 0, 0, 0.943]], "relaxed_in": "r²SCAN", "starting_structure": "a calculated one from the Materials Project"}, "values": {"filled_shells": {"Si 3p": {"electrons_per_atom": 2.0, "centre_eV": null, "lower_mark_eV": null, "upper_mark_eV": -1.7}, "C 2p": {"electrons_per_atom": 3.8, "centre_eV": -3.66, "lower_mark_eV": -7.7, "upper_mark_eV": -1.1}}, "shares_within_0.3_eV_of_the_valence_band_top_percent": {"C 2p": 88, "Si 3p": 7, "the rest": 4}, "shares_within_0.3_eV_of_the_conduction_band_bottom_percent": {"Si 3p": 49, "C 2p": 7, "the rest": 44}, "shares_of_the_highest_filled_state_percent": {"C 2p": 91, "Si 3p": 4, "the rest": 4}, "shares_of_the_lowest_empty_state_percent": {"Si 3p": 50, "C 2p": 5, "the rest": 45}}, "ground_state": {"method": "r²SCAN", "program": "our DFT code", "energy_above_hull_meV_per_atom": 0, "magnetic_order": "none"}, "notes_on_the_results": {"notes": ["Part of Si 3p lies far down, among the s bands, which pull its lower mark down to −13.2 eV, and can pull its centre too, which comes out at −6.19 eV, so neither is given as a value.", "The rest of the states lies in shells that aren't named, such as most elements' outer s, or in no orbital, as between the atoms. At the conduction-band bottom it is so large that the named shells are a poor description.", "The remaining notes are on the crystal's structure and ground state.", "One structure of this formula that might lie lower, SiC (a second form in space group R3m, with 98 atoms in its primitive cell), went uncalculated, so the energy above the hull may be too low."]}, "run_times": {"this_property": ["Our DFT code, r²SCAN single point with density of states (38 atoms, 10×10×10 k-mesh, 21×21×21 k-mesh for the density of states): 9.3 min on 16 vCPUs (AMD EPYC)."]}}